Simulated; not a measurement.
{"material": "amorphous Nb₀.₅Zr₀.₅O₁.₃₇N₀.₅₉ on monolayer WSe₂", "family": "amorphous insulators on monolayer channels", "design": {"channel": "WSe2", "host": "Nb", "guest": "Zr", "share": 0.5, "nitrogen": 0.3}, "what": "one periodic stack of amorphous Nb₀.₅Zr₀.₅O₁.₃₇N₀.₅₉ and monolayer WSe₂, with two interfaces", "formula": "Nb20W12Zr20H8N24O58Se24", "method": "A stack is periodic, with one perfect trigonal prismatic sheet of 12 formula units between the two faces of a film of the insulator. The film was melted and quenched alone by the learned potential PET-MAD, with every mass set to 25 u, and four hydrogens on each face, which extra anions balance (two H₂O in an oxide). Restraints kept it within 21 Å, the anions apart, and each hydrogen on an anion near its face. That potential, with D3's dispersion, laid the sheet on the film and set the stack's height. Then r²SCAN+rVV10 relaxed its atoms for up to about eight steps at Γ, and r²SCAN at one other k-point lined up the sheet and the film's middle by the potentials at their atoms. The insulator's edges are medians over 6 cells of the glass alone, which PET-MAD quenched and r²SCAN relaxed. They are from PBE0 with 1/ε∞ of exact exchange, in one snapshot of PET-MAD's zero-point and 300 K vibrations. The sheet is cut from the 2H crystal, as r²SCAN+rVV10 relaxes that. Its edges are the free sheet's in HSE06, each moved as spin–orbit coupling moves r²SCAN's. The code is our DFT code, but for the crystal, the spin–orbit shifts and the glass's ε∞, which are VASP's.", "check_against_measurements": {"summary": "This method failed its check, against 20 barriers for holes by photoemission on MoS₂ and WS₂ of one or more layers. A change of insulator was 1.31 eV off (root mean square), where 0.5 was allowed and predicting no change gives 1.28. The values were 1.0 eV off, and the worst, one each of TiO₂ and ZnO, 2.5 eV. Three changes of channel on silica were 0.95 eV off, against 0.57. Six conduction edges by internal photoemission were from 0.4 eV too low to 1.4 eV too high. These figures are from before hydrogen was tethered to the anions in the melt. The channel's gap, which the barrier for electrons subtracts, is unchecked, as are the density, the permittivity and the bonds.", "properties": {}}, "caveats": ["The barriers rest on the dipoles of the film's faces, which the potential and the assumed amount of hydrogen set, and the standard errors leave that out. The potential feels no long-range field, and nothing keeps a film unpolarised. So a stack's barriers are for the film's middle, between faces whose own can differ by 2 eV. An insulator that is grown on a sheet may meet it quite differently, and its screening of the sheet's gap isn't included.", "A stack has a gap if r²SCAN gives it over 0.3 eV at its one k-point. The others are averaged in, and the mean is unsound if they are the majority.", "By our own rule, a cell is partly crystallised if its cations' strongest Bragg peak is over half a perfect crystal's. Glassy ones have 0.15 to 0.4 of it, and some lie between.", "The hybrid's gaps of these glasses can miss those of real films by about 2 eV either way. Silica's is 9.9 eV against a measured 8.9 (Afanas'ev and Stesmans, 2000).", "The quick quench leaves defects in some films, such as molecules of water, or silicon with under four anions."], "this_stack": {"electron_barrier_ev": -0.192, "hole_barrier_ev": 1.829, "r2scan_gap_at_one_k_point_ev": 1.624}, "mean_of_all_stacks": {"electron_barrier_ev": -0.256, "hole_barrier_ev": 1.893, "percent_with_a_gap": 100.0}, "partly_crystallised": false, "strongest_bragg_peak_of_the_cations": 0.284, "closest_pair_across_without_hydrogen": {"atoms": "Se–O", "angstrom": 2.87}, "hydrogens_on_no_anion": 0, "oxygens_with_two_or_more_hydrogens": 0, "quench_ps": 14.4, "structure_from_learned_potential": {"lattice_angstrom": [[11.424, 0.0, 0.0], [-5.712, 9.894, 0.0], [0.0, 0.0, 24.076]], "sites_fractional": [["W", 0.1869, 0.6781, 0.06], ["Se", 0.8575, 0.3484, 0.9925], ["Se", 0.8545, 0.3461, 0.1295], ["W", 0.3547, 0.0137, 0.0596], ["Se", 0.0212, 0.6794, 0.9911], ["Se", 0.0217, 0.6801, 0.1296], ["W", 0.189, 0.1798, 0.0606], ["Se", 0.8546, 0.8452, 0.9907], ["Se", 0.8547, 0.846, 0.1292], ["W", 0.3553, 0.513, 0.0604], ["Se", 0.0215, 0.18, 0.9925], ["Se", 0.0211, 0.1785, 0.1294], ["W", 0.5224, 0.8462, 0.0593], ["Se", 0.1887, 0.5121, 0.9912], ["Se", 0.1892, 0.5137, 0.1298], ["W", 0.5221, 0.3463, 0.0605], ["Se", 0.1878, 0.0133, 0.991], ["Se", 0.1882, 0.0124, 0.1292], ["W", 0.6879, 0.6793, 0.0601], ["Se", 0.3559, 0.3462, 0.9918], ["Se", 0.3553, 0.3465, 0.1296], ["W", 0.8545, 0.0118, 0.0596], ["Se", 0.5213, 0.6788, 0.9907], ["Se", 0.5221, 0.6809, 0.1291], ["W", 0.6886, 0.1796, 0.0599], ["Se", 0.3544, 0.8459, 0.9908], ["Se", 0.3542, 0.8461, 0.1274], ["W", 0.8552, 0.5141, 0.0607], ["Se", 0.5219, 0.1799, 0.9909], ["Se", 0.5217, 0.1786, 0.129], ["W", 0.0213, 0.8458, 0.0601], ["Se", 0.6882, 0.5123, 0.9912], ["Se", 0.6882, 0.5135, 0.1296], ["W", 0.0231, 0.3474, 0.0611], ["Se", 0.6883, 0.0131, 0.9903], ["Se", 0.6901, 0.0135, 0.1275], ["O", 0.9143, 0.5676, 0.585], ["O", 0.486, 0.6943, 0.7685], ["O", 0.4732, 0.8778, 0.6972], ["Nb", 0.9917, 0.1496, 0.7248], ["O", 0.0329, 0.0771, 0.7879], ["Nb", 0.5678, 0.3033, 0.5379], ["Nb", 0.4386, 0.3537, 0.4181], ["N", 0.5049, 0.5361, 0.3917], ["O", 0.9855, 0.6304, 0.361], ["Nb", 0.3532, 0.5389, 0.7371], ["N", 0.3573, 0.6173, 0.656], ["O", 0.3006, 0.5006, 0.5328], ["O", 0.7374, 0.4553, 0.7971], ["O", 0.5368, 0.7772, 0.336], ["N", 0.1606, 0.3206, 0.7311], ["Zr", 0.7796, 0.4076, 0.634], ["Zr", 0.0036, 0.3296, 0.4702], ["Zr", 0.8885, 0.892, 0.6484], ["N", 0.7012, 0.7348, 0.4834], ["O", 0.4368, 0.4429, 0.6881], ["Nb", 0.2679, 0.2991, 0.5379], ["O", 0.2123, 0.3357, 0.6108], ["O", 0.0471, 0.4095, 0.6524], ["Zr", 0.5398, 0.3927, 0.7647], ["O", 0.7209, 0.2828, 0.5607], ["N", 0.7421, 0.9379, 0.4131], ["N", 0.7928, 0.2024, 0.4442], ["Nb", 0.0712, 0.5156, 0.3696], ["O", 0.4669, 0.4215, 0.5059], ["O", 0.5264, 0.2625, 0.4528], ["O", 0.0613, 0.7429, 0.7434], ["Nb", 0.6572, 0.2088, 0.4067], ["O", 0.392, 0.4351, 0.7948], ["Zr", 0.2637, 0.7674, 0.7093], ["Nb", 0.8566, 0.5528, 0.4383], ["N", 0.3602, 0.2309, 0.5814], ["O", 0.1289, 0.5651, 0.5422], ["Zr", 0.7639, 0.2929, 0.8022], ["O", 0.968, 0.4403, 0.8088], ["O", 0.2696, 0.0373, 0.4494], ["Zr", 0.1408, 0.1053, 0.4012], ["Nb", 0.863, 0.1175, 0.3696], ["Zr", 0.102, 0.9407, 0.7509], ["N", 0.7748, 0.7807, 0.3204], ["O", 0.5001, 0.0154, 0.4335], ["Nb", 0.1944, 0.5105, 0.6078], ["Zr", 0.7883, 0.6434, 0.5507], ["Zr", 0.9632, 0.7972, 0.3445], ["O", 0.6596, 0.4201, 0.6951], ["O", 0.4153, 0.9541, 0.8408], ["O", 0.2177, 0.5782, 0.3188], ["N", 0.9779, 0.4893, 0.4474], ["O", 0.986, 0.9186, 0.4216], ["Nb", 0.0374, 0.4363, 0.7397], ["O", 0.1829, 0.2742, 0.879], ["Zr", 0.2432, 0.2318, 0.8119], ["Zr", 0.888, 0.9499, 0.489], ["O", 0.2601, 0.2905, 0.45], ["Nb", 0.6224, 0.5746, 0.6542], ["O", 0.8876, 0.2365, 0.7502], ["N", 0.4132, 0.9577, 0.3254], ["O", 0.3431, 0.2333, 0.3633], ["O", 0.7326, 0.3959, 0.3901], ["O", 0.5511, 0.937, 0.2301], ["Zr", 0.8109, 0.148, 0.5884], ["Zr", 0.2764, 0.6688, 0.4828], ["O", 0.8885, 0.8298, 0.7405], ["O", 0.1342, 0.1095, 0.5235], ["O", 0.1702, 0.947, 0.3539], ["N", 0.6907, 0.1304, 0.3423], ["Zr", 0.2687, 0.0217, 0.5335], ["N", 0.1774, 0.6885, 0.6351], ["N", 0.6328, 0.4463, 0.5945], ["O", 0.8833, 0.8575, 0.5661], ["Nb", 0.6751, 0.7411, 0.3889], ["O", 0.9886, 0.2847, 0.5489], ["N", 0.8677, 0.0688, 0.6584], ["Zr", 0.2768, 0.2361, 0.6644], ["Nb", 0.5304, 0.7848, 0.6264], ["O", 0.4745, 0.7767, 0.5421], ["N", 0.4587, 0.2485, 0.8324], ["O", 0.2471, 0.7548, 0.4084], ["O", 0.6159, 0.9821, 0.6195], ["O", 0.799, 0.669, 0.3996], ["Nb", 0.6551, 0.0489, 0.7028], ["Nb", 0.5677, 0.9534, 0.3087], ["N", 0.5961, 0.1424, 0.7539], ["O", 0.3606, 0.2159, 0.7352], ["N", 0.2147, 0.588, 0.7535], ["O", 0.7256, 0.2156, 0.8757], ["O", 0.9495, 0.6999, 0.4966], ["N", 0.669, 0.7883, 0.671], ["O", 0.0016, 0.8185, 0.2631], ["O", 0.7964, 0.0286, 0.2934], ["Nb", 0.4122, 0.0667, 0.7942], ["Zr", 0.6933, 0.7955, 0.7716], ["Zr", 0.8526, 0.6194, 0.7355], ["N", 0.7648, 0.0109, 0.5267], ["Nb", 0.5188, 0.6245, 0.5069], ["Nb", 0.0966, 0.7183, 0.5731], ["O", 0.2182, 0.0358, 0.8174], ["O", 0.7182, 0.4781, 0.4943], ["O", 0.2921, 0.9534, 0.7304], ["Zr", 0.3704, 0.6065, 0.3717], ["N", 0.0934, 0.0538, 0.6817], ["N", 0.5787, 0.6407, 0.5849], ["O", 0.2452, 0.8218, 0.5176], ["N", 0.4661, 0.7218, 0.4444], ["O", 0.4678, 0.1057, 0.5427], ["O", 0.7356, 0.7878, 0.8487], ["O", 0.657, 0.6042, 0.7465], ["O", 0.131, 0.8929, 0.5919], ["O", 0.9737, 0.3278, 0.3603], ["O", 0.7285, 0.9831, 0.7577], ["O", 0.9137, 0.4877, 0.7056], ["O", 0.992, 0.1493, 0.4416], ["Zr", 0.6039, 0.9332, 0.4747], ["O", 0.019, 0.1078, 0.3417], ["O", 0.7439, 0.2207, 0.6586], ["Nb", 0.3129, 0.9352, 0.3918], ["N", 0.8202, 0.6694, 0.6524], ["N", 0.2003, 0.5027, 0.4246], ["H", 0.7509, 0.8091, 0.2843], ["H", 0.4656, 0.9098, 0.212], ["H", 0.0951, 0.8704, 0.2523], ["H", 0.8577, 0.9998, 0.2802], ["H", 0.7661, 0.8, 0.8865], ["H", 0.1151, 0.2508, 0.9072], ["H", 0.4926, 0.2662, 0.8723], ["H", 0.7748, 0.2563, 0.9095]]}, "structure_after_r2scan": {"lattice_angstrom": [[11.424, 0.0, 0.0], [-5.712, 9.894, 0.0], [0.0, 0.0, 24.076]], "sites_fractional": [["W", 0.1935, 0.6897, 0.0583], ["Se", 0.8641, 0.3605, 0.9909], ["Se", 0.8614, 0.3582, 0.1284], ["W", 0.3613, 0.0253, 0.0582], ["Se", 0.0279, 0.6913, 0.9891], ["Se", 0.0289, 0.6918, 0.1285], ["W", 0.1959, 0.1913, 0.0591], ["Se", 0.8615, 0.8571, 0.9896], ["Se", 0.862, 0.8576, 0.1282], ["W", 0.362, 0.525, 0.059], ["Se", 0.0277, 0.1913, 0.9911], ["Se", 0.0282, 0.1905, 0.1285], ["W", 0.5293, 0.8585, 0.0584], ["Se", 0.1954, 0.5239, 0.9893], ["Se", 0.1958, 0.5255, 0.1287], ["W", 0.5292, 0.3581, 0.0593], ["Se", 0.195, 0.0254, 0.9889], ["Se", 0.1954, 0.0245, 0.1283], ["W", 0.6944, 0.6906, 0.059], ["Se", 0.363, 0.3583, 0.9899], ["Se", 0.3622, 0.3583, 0.1285], ["W", 0.8611, 0.0238, 0.0587], ["Se", 0.5282, 0.691, 0.9893], ["Se", 0.5287, 0.6923, 0.1284], ["W", 0.6952, 0.1907, 0.0586], ["Se", 0.3613, 0.8576, 0.989], ["Se", 0.36, 0.8573, 0.1263], ["W", 0.8616, 0.5263, 0.0593], ["Se", 0.5287, 0.1918, 0.9893], ["Se", 0.5286, 0.1902, 0.1282], ["W", 0.0293, 0.8581, 0.0587], ["Se", 0.6947, 0.5244, 0.9895], ["Se", 0.695, 0.5251, 0.1288], ["W", 0.0298, 0.3591, 0.0597], ["Se", 0.6951, 0.0238, 0.9888], ["Se", 0.697, 0.0253, 0.1274], ["O", 0.9118, 0.5607, 0.5848], ["O", 0.4858, 0.6926, 0.7685], ["O", 0.4673, 0.8793, 0.6977], ["Nb", 0.9949, 0.1497, 0.7243], ["O", 0.0343, 0.0777, 0.7882], ["Nb", 0.5691, 0.2997, 0.5384], ["Nb", 0.4335, 0.3499, 0.4189], ["N", 0.5006, 0.5305, 0.3903], ["O", 0.9842, 0.6262, 0.3614], ["Nb", 0.3529, 0.5363, 0.7378], ["N", 0.36, 0.6161, 0.6554], ["O", 0.2992, 0.4979, 0.5353], ["O", 0.7368, 0.453, 0.798], ["O", 0.5333, 0.7737, 0.3366], ["N", 0.1636, 0.3217, 0.7313], ["Zr", 0.779, 0.4039, 0.6346], ["Zr", 0.0029, 0.3248, 0.4689], ["Zr", 0.8949, 0.8897, 0.6486], ["N", 0.6987, 0.7225, 0.4834], ["O", 0.438, 0.4419, 0.6889], ["Nb", 0.2605, 0.2937, 0.5388], ["O", 0.2086, 0.3307, 0.6123], ["O", 0.0435, 0.4058, 0.6514], ["Zr", 0.5398, 0.3907, 0.7653], ["O", 0.7214, 0.2801, 0.5611], ["N", 0.7398, 0.9317, 0.4145], ["N", 0.7858, 0.1951, 0.4473], ["Nb", 0.0671, 0.5103, 0.37], ["O", 0.4613, 0.4185, 0.5052], ["O", 0.5221, 0.2593, 0.4531], ["O", 0.0605, 0.7405, 0.7452], ["Nb", 0.6534, 0.2036, 0.4081], ["O", 0.3936, 0.4357, 0.7954], ["Zr", 0.2602, 0.7668, 0.7099], ["Nb", 0.8548, 0.5497, 0.4384], ["N", 0.353, 0.2248, 0.5813], ["O", 0.1286, 0.5636, 0.5427], ["Zr", 0.7669, 0.2921, 0.8026], ["O", 0.9692, 0.4415, 0.8082], ["O", 0.2664, 0.0331, 0.4489], ["Zr", 0.1368, 0.0997, 0.4025], ["Nb", 0.858, 0.1101, 0.3697], ["Zr", 0.1019, 0.9398, 0.7535], ["N", 0.7698, 0.7753, 0.3212], ["O", 0.4942, 0.0095, 0.4342], ["Nb", 0.1953, 0.5105, 0.6089], ["Zr", 0.7839, 0.637, 0.5508], ["Zr", 0.9601, 0.7927, 0.3441], ["O", 0.6596, 0.4196, 0.6957], ["O", 0.4154, 0.9517, 0.8419], ["O", 0.2128, 0.5686, 0.3192], ["N", 0.977, 0.4869, 0.4472], ["O", 0.9824, 0.9117, 0.4232], ["Nb", 0.0375, 0.4348, 0.7395], ["O", 0.1784, 0.2821, 0.8766], ["Zr", 0.244, 0.2327, 0.8131], ["Zr", 0.8874, 0.9446, 0.4905], ["O", 0.2533, 0.2855, 0.4511], ["Nb", 0.626, 0.5755, 0.6558], ["O", 0.8902, 0.2353, 0.7498], ["N", 0.4108, 0.9545, 0.3255], ["O", 0.3362, 0.2284, 0.3646], ["O", 0.7317, 0.3905, 0.3911], ["O", 0.5481, 0.9384, 0.2294], ["Zr", 0.8138, 0.1435, 0.5897], ["Zr", 0.2745, 0.6664, 0.4829], ["O", 0.8886, 0.8281, 0.7405], ["O", 0.1263, 0.1, 0.5226], ["O", 0.1657, 0.9412, 0.3546], ["N", 0.6873, 0.1235, 0.3441], ["Zr", 0.2639, 0.017, 0.5331], ["N", 0.1757, 0.6867, 0.6352], ["N", 0.6286, 0.4399, 0.5952], ["O", 0.8811, 0.8503, 0.5667], ["Nb", 0.6719, 0.7359, 0.3901], ["O", 0.9928, 0.2788, 0.5474], ["N", 0.8777, 0.0682, 0.6569], ["Zr", 0.2793, 0.2355, 0.6644], ["Nb", 0.5326, 0.7803, 0.6256], ["O", 0.475, 0.7744, 0.5426], ["N", 0.4574, 0.249, 0.8341], ["O", 0.245, 0.7476, 0.4074], ["O", 0.6181, 0.9784, 0.6211], ["O", 0.796, 0.6628, 0.3984], ["Nb", 0.6462, 0.0468, 0.7039], ["Nb", 0.5652, 0.9489, 0.3076], ["N", 0.5931, 0.1449, 0.7547], ["O", 0.3601, 0.2147, 0.737], ["N", 0.2146, 0.586, 0.7526], ["O", 0.7281, 0.2093, 0.8743], ["O", 0.9474, 0.6959, 0.4972], ["N", 0.671, 0.786, 0.672], ["O", 0.9963, 0.8082, 0.2629], ["O", 0.7898, 0.0241, 0.2929], ["Nb", 0.4098, 0.0656, 0.7971], ["Zr", 0.6929, 0.796, 0.7711], ["Zr", 0.852, 0.6159, 0.7375], ["N", 0.7627, 0.0039, 0.5282], ["Nb", 0.5165, 0.6208, 0.5073], ["Nb", 0.0929, 0.7135, 0.5726], ["O", 0.2175, 0.0354, 0.82], ["O", 0.7158, 0.4728, 0.4947], ["O", 0.2905, 0.9529, 0.7329], ["Zr", 0.3664, 0.6023, 0.371], ["N", 0.0968, 0.0516, 0.6832], ["N", 0.583, 0.6424, 0.585], ["O", 0.2399, 0.8183, 0.5163], ["N", 0.4664, 0.7194, 0.4452], ["O", 0.4645, 0.1024, 0.5435], ["O", 0.7402, 0.7896, 0.8476], ["O", 0.6576, 0.6034, 0.7468], ["O", 0.1271, 0.888, 0.5921], ["O", 0.9697, 0.3194, 0.363], ["O", 0.7248, 0.9824, 0.7562], ["O", 0.9111, 0.4838, 0.7062], ["O", 0.9859, 0.1421, 0.4413], ["Zr", 0.6039, 0.9341, 0.475], ["O", 0.0096, 0.0935, 0.3418], ["O", 0.7422, 0.2158, 0.6591], ["Nb", 0.309, 0.9294, 0.3911], ["N", 0.8211, 0.6639, 0.6529], ["N", 0.1991, 0.499, 0.4252], ["H", 0.7423, 0.8037, 0.286], ["H", 0.4612, 0.9148, 0.2133], ["H", 0.0876, 0.8622, 0.2498], ["H", 0.8504, 0.9949, 0.279], ["H", 0.7781, 0.8118, 0.8843], ["H", 0.1074, 0.2588, 0.9034], ["H", 0.4931, 0.2682, 0.8739], ["H", 0.7601, 0.2404, 0.9115]]}, "definitions": "The barrier for holes is the channel's valence edge less the insulator's, and that for electrons is the insulator's conduction edge less the channel's. By our own rule, the glass's valence edge passes over one filled level for every 20 anions, which in oxides usually puts it 0.2 to 0.7 eV under the highest, and with nitrogen can put it further. Its conduction edge passes over up to as many empty levels that are spread over fewer than ten atoms.", "run_times": ["r²SCAN and HSE06 on the channel in our DFT code, 2 runs (3 to 12 atoms): 24 to 45 s each on 16 vCPUs (AMD EPYC, Intel Xeon).", "melt, quench and vibrations of the glass with PET-MAD, 6 runs (101 atoms): 1,471 to 3,587 s each on 4 vCPUs (AMD EPYC).", "r²SCAN relaxation of the glass in our DFT code, 6 runs (101 atoms): 143 to 1,300 s each on 16 vCPUs (AMD EPYC, Intel Xeon).", "levels of the glass in our DFT code, once with HSE06 and twice with dielectric-dependent PBE0, 6 runs (101 atoms): 214 to 503 s each on 16 vCPUs (AMD EPYC, Intel Xeon).", "melt and quench of the film with PET-MAD, 16 runs (130 atoms): 1,926 to 2,687 s each on 4 vCPUs (AMD EPYC).", "relaxation of the sheet on the film with PET-MAD and D3, 16 runs (166 atoms): 415 to 777 s each on 4 vCPUs (AMD EPYC).", "r²SCAN+rVV10 relaxation of the stack in our DFT code, 16 runs (166 atoms): 71 to 178 s each on 16 vCPUs (AMD EPYC, Intel Xeon)."]}